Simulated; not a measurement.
{"formula": "GaCrF6", "space_group": "R-3", "property": "magnetic ordering temperature, exchange couplings and magnons", "method": {"name": "r²SCAN+U (U = 1 eV on Cr) fit to collinear orders' energies, with a classical Monte Carlo", "program": "The DFT code and UppASD 6.0.2", "known_error": "On oxides and fluorides with a U it was mostly too low, and came within a quarter of the measured ordering temperature for 7 of 9 in our first test but only 1 of 11 in a second, where it gave 0.1 to 2 times the measured one, and it was far too high for a ferromagnetic iodide."}, "notes": ["The couplings are from the energies of collinear orders, with the relaxed crystal held. 20 runs were made, in cells of up to 32 atoms. The k-meshes have 24 to 60 points.", "The Curie–Weiss temperature is much rougher than an ordering temperature, and can have the wrong sign where couplings compete.", "A coupling's neighbours are the number of such pairs that an atom of its first site has, on average.", "With the same couplings, quantum spins S would have mean-field and Curie–Weiss temperatures (S + 1)/S times as large as these classical ones.", "With a U the couplings and magnons may still be too strong. Classical spins order too low, which can hide that in the temperature.", "The remaining notes are on the crystal's structure and ground state.", "In our tests on five chlorides and bromides, the gap in r²SCAN with a U was up to 1.5 eV too narrow. We have tested no fluoride, whose gap may be several eV too narrow.", "r²SCAN+U can choose the wrong magnetic order, or give one to a crystal that really has none."], "values": {"curie_temperature_K": 4.1, "mean_field_temperature_K": 5.2, "curie_weiss_temperature_K": 5.2, "model_keeps_the_order": true, "magnon_bandwidth_meV": 1.2, "spin_wave_stiffness_meV_Å2": 3.8, "exchange_stiffness_pJ_per_m": 0.05, "mean_spins_with_what_they_induce_μB": {"Cr": 3.0}, "chief_couplings": [{"pair": "Cr–Cr", "distance_Å": 4.94, "neighbours": 6, "J_meV": 0.09}, {"pair": "Cr–Cr", "distance_Å": 5.24, "neighbours": 6, "J_meV": 0.14}, {"pair": "Cr–Cr", "distance_Å": 7.2, "neighbours": 6, "J_meV": 0.0}]}, "structure": {"cell": {"a": 4.938, "c": 13.195}, "sites": [["Ga", "3a", 0, 0, 0], ["Cr", "3b", 0, 0, 0.5], ["F", "18f", 0.0023, 0.3776, 0.7494]], "relaxed_in": "r²SCAN+U (U = 1 eV on Cr)", "starting_structure": "a calculated one, made by putting other elements into a structure from the Materials Project or the Crystallography Open Database and relaxing it with the learned potential PET-OMat"}, "ground_state": {"method": "r²SCAN+U", "program": "dft", "energy_above_hull_meV_per_atom": 1, "magnetic_order": "ferromagnetic"}, "notes_on_the_results": {"notes": ["They are fitted to E = −Σ J e·e over pairs of unit vectors, so a positive J favours parallel spins. There are 7 couplings, out to 9.2 Å, which take in those of longer bonds. Of the couplings, 4 are too small to tell from none, and taken as none. The fit misses the energies by 0.00 meV per spin, where those energies span 0.90 meV per spin.", "All of one atom's couplings add up to: Cr +1.34 meV.", "In the model this order is stable against every small turn, so no spiral, canting or other order lies lower.", "The magnons are from linear spin-wave theory without anisotropy. Their stiffness is the geometric mean of three principal values that run from 3.2 to 5.3 meV Å²."]}, "run_times": {"this_property": ["r²SCAN+U single point, 4 runs (spin-polarised): from 7 s (16 atoms, 50 k-points) to 13 s (32 atoms, 25 k-points) on 4 vCPUs (AMD EPYC), summing to 40 s.", "r²SCAN+U single point, 16 runs (spin-polarised): from 7 s (16 atoms, 60 k-points) to 20 s (32 atoms, 30 k-points) on 16 vCPUs, summing to 3.2 min.", "UppASD, classical Heisenberg Monte Carlo temperature scan with the model's ground state and spin waves (1 spin and 9 couplings per cell, supercells of some thousands of spins): 24 s on 16 vCPUs (AMD EPYC).", "Together these used 61 vCPU-minutes."]}}